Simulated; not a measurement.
{"formula": "Ba3GeO4", "space_group": "Pmn2_1", "property": "phonon spectrum", "method": {"name": "harmonic phonons by finite displacements in r²SCAN", "program": "Our DFT code for the forces and phonopy 4.13 for the interpolation, with our own scripts for the force constants and sums", "known_error": "In our tests of r²SCAN, 11 of 136 crystals with a measured structure had an imaginary mode, and in 7 crystals whose lowest mode was at 20i to 73i cm⁻¹, VASP's lay within 9 cm⁻¹ of it."}, "notes": ["The force constants are from frozen waves at 8 distinct wavevectors, on a superlattice that is at least 10 Å across.", "The LO–TO splitting is from Born charges and ε∞ found by perturbation theory in our DFT code with r²SCAN.", "The optical frequencies at Γ are without the shift of the longitudinal modes.", "The zone's boundary is listed only where a wave doubles the cell.", "The dispersion's lines are in the reciprocal axes of the conventional cell, and run from Γ up to the wave that doubles the primitive cell. A point with * is interpolated, which is least sure for the lowest branches, and can make a real mode imaginary. At ζ = 0 the longitudinal modes have their shift for that direction. A mode with * that lies below the lowest calculated one may be the interpolation's own error.", "A negative frequency is an imaginary one.", "Wavevectors q are in the reciprocal axes of the conventional cell.", "The remaining notes are on the crystal's structure and ground state.", "The gap in r²SCAN is typically 20 to 30% too narrow, by our tests."], "caution": "Some of these results are doubtful; see the notes after them.", "structure": {"cell": {"a": 11.171, "b": 5.403, "c": 5.411}, "sites": [["Ba", "2a", 0, 0.2522, 0], ["Ba", "4b", 0.2497, 0.2504, 0.5035], ["Ge", "2a", 0, 0.7278, 0.5251], ["O", "2a", 0, 0.3963, 0.4919], ["O", "2a", 0, 0.7602, 0.8564], ["O", "4b", 0.2301, 0.2546, 0.0121]], "relaxed_in": "r²SCAN", "starting_structure": "a calculated one from the Alexandria database"}, "values": {"has_imaginary_modes": true, "most_imaginary_frequency_cm-1": -57, "most_imaginary_at": "Γ", "highest_frequency_cm-1": 669, "optical_frequencies_at_gamma_cm-1": [-57, -42, 51, 53, 54, 56, 64, 67, 78, 81, 88, 89, 91, 104, 116, 116, 119, 119, 120, 136, 136, 152, 161, 165, 167, 171, 172, 174, 174, 182, 187, 190, 190, 198, 220, 243, 292, 296, 358, 363, 365, 575, 584, 634, 635], "highest_longitudinal_frequency_at_gamma_cm-1": 661, "frequencies_at_zone_boundary_cm-1": {"q = (0, 1/2, 0)": [-55, -53, 43, 44, 54, 54, 59, 66, 84, 88, 95, 97, 98, 98, 103, 103, 112, 115, 119, 121, 124, 127, 134, 148, 161, 172, 180, 182, 184, 189, 192, 200, 202, 203, 225, 241, 296, 305, 327, 328, 332, 349, 384, 387, 584, 594, 656, 669], "q = (0, 0, 1/2)": [-54, -54, 50, 50, 54, 54, 55, 55, 90, 90, 91, 91, 99, 99, 103, 103, 112, 112, 121, 121, 124, 124, 142, 142, 168, 168, 181, 181, 186, 186, 197, 197, 201, 201, 230, 230, 298, 298, 330, 330, 341, 341, 385, 385, 590, 590, 662, 662], "q = (0, 1/2, 1/2)": [-52, -52, 33, 33, 60, 60, 60, 60, 71, 71, 82, 82, 90, 90, 99, 99, 127, 127, 141, 141, 154, 154, 161, 161, 171, 171, 184, 184, 194, 194, 226, 226, 240, 240, 251, 251, 293, 293, 363, 363, 385, 385, 413, 413, 590, 590, 669, 669], "q = (1/2, 0, 0)": [-16, -16, 30, 30, 32, 32, 60, 60, 64, 64, 72, 72, 75, 75, 92, 92, 107, 107, 127, 127, 130, 130, 132, 132, 155, 155, 159, 159, 179, 179, 180, 180, 185, 185, 207, 207, 226, 226, 285, 285, 362, 362, 371, 371, 580, 580, 634, 634], "q = (1/2, 1/2, 1/2)": [-13, -13, 49, 49, 51, 51, 61, 61, 62, 62, 90, 90, 95, 95, 96, 96, 133, 133, 139, 139, 146, 146, 157, 157, 172, 172, 194, 194, 210, 210, 235, 235, 241, 241, 244, 244, 283, 283, 370, 370, 376, 376, 413, 413, 590, 590, 668, 668], "q = (1/2, 1/2, 0)": [-11, -11, 45, 45, 53, 53, 73, 73, 78, 78, 86, 86, 100, 100, 111, 111, 113, 113, 118, 118, 130, 130, 136, 136, 164, 164, 187, 187, 191, 191, 199, 199, 218, 218, 233, 233, 296, 296, 324, 324, 341, 341, 386, 386, 589, 589, 661, 661], "q = (1/2, 0, 1/2)": [-10, -10, 43, 43, 55, 55, 71, 71, 79, 79, 86, 86, 99, 99, 109, 109, 115, 115, 117, 117, 131, 131, 136, 136, 166, 166, 183, 183, 192, 192, 198, 198, 218, 218, 234, 234, 292, 292, 324, 324, 343, 343, 386, 386, 590, 590, 660, 660]}, "dispersion_cm-1": {"(ζ, 0, 0)": {"ζ = 0": [-57, 0, 0, 0, 9, 51, 53, 54, 57, 64, 67, 78, 81, 88, 89, 91, 104, 116, 118, 119, 120, 135, 136, 136, 152, 163, 165, 167, 172, 172, 174, 174, 187, 190, 190, 198, 220, 243, 292, 296, 358, 363, 365, 376, 575, 584, 634, 635], "ζ = 1/4*": [-40, -6, 16, 17, 30, 42, 48, 60, 63, 67, 68, 75, 79, 82, 89, 90, 111, 111, 114, 124, 126, 134, 135, 135, 153, 158, 162, 163, 174, 175, 178, 178, 188, 188, 195, 205, 217, 240, 288, 291, 360, 362, 366, 375, 576, 583, 634, 634], "ζ = 1/2": [-16, -16, 30, 30, 32, 32, 60, 60, 64, 64, 72, 72, 75, 75, 92, 92, 107, 107, 127, 127, 130, 130, 132, 132, 155, 155, 159, 159, 179, 179, 180, 180, 185, 185, 207, 207, 226, 226, 285, 285, 362, 362, 371, 371, 580, 580, 634, 634]}, "(0, ζ, 0)": {"ζ = 0": [-57, -42, 0, 0, 0, 51, 53, 54, 56, 64, 67, 79, 81, 88, 89, 92, 104, 116, 117, 119, 120, 128, 136, 137, 152, 161, 167, 171, 172, 173, 174, 182, 187, 190, 190, 198, 220, 243, 292, 296, 299, 360, 363, 387, 575, 607, 634, 661], "ζ = 1/4*": [-60, -45, 28, 31, 46, 57, 60, 65, 69, 76, 81, 84, 91, 92, 100, 107, 109, 111, 114, 117, 125, 131, 136, 139, 160, 165, 177, 178, 179, 182, 186, 187, 198, 200, 213, 242, 247, 277, 295, 317, 321, 331, 378, 388, 582, 600, 645, 665], "ζ = 1/2": [-55, -53, 43, 44, 54, 54, 59, 66, 84, 88, 95, 97, 98, 98, 103, 103, 112, 115, 119, 121, 124, 127, 134, 148, 161, 172, 180, 182, 184, 189, 192, 200, 202, 203, 225, 241, 296, 305, 327, 328, 332, 349, 384, 387, 584, 594, 656, 669]}, "(0, 0, ζ)": {"ζ = 0": [-57, -42, 0, 0, 0, 51, 53, 54, 56, 64, 67, 78, 81, 88, 89, 91, 104, 117, 119, 119, 120, 127, 136, 137, 152, 161, 165, 171, 172, 174, 174, 182, 187, 190, 190, 198, 220, 243, 283, 296, 310, 358, 365, 386, 584, 601, 635, 659], "ζ = 5/24*": [-60, -44, 26, 27, 43, 56, 57, 62, 66, 71, 76, 84, 87, 94, 96, 102, 105, 110, 116, 119, 125, 132, 136, 137, 156, 172, 173, 174, 178, 179, 184, 188, 196, 196, 215, 224, 232, 274, 289, 312, 319, 334, 377, 387, 589, 597, 642, 662], "ζ = 1/4*": [-59, -45, 30, 32, 45, 56, 59, 62, 69, 77, 80, 86, 88, 96, 98, 105, 106, 109, 115, 120, 126, 131, 138, 138, 158, 173, 176, 176, 179, 180, 187, 190, 197, 198, 220, 225, 247, 286, 291, 319, 322, 330, 379, 388, 589, 596, 645, 662], "ζ = 1/2": [-54, -54, 50, 50, 54, 54, 55, 55, 90, 90, 91, 91, 99, 99, 103, 103, 112, 112, 121, 121, 124, 124, 142, 142, 168, 168, 181, 181, 186, 186, 197, 197, 201, 201, 230, 230, 298, 298, 330, 330, 341, 341, 385, 385, 590, 590, 662, 662]}}, "density_of_states": {"bin_width_cm-1": 40, "percent_of_modes": [2, 14, 16, 13, 14, 10, 2, 5, 5, 4, 1, 0, 0, 0, 4, 1, 4], "percent_imaginary": 4.2}, "mean_frequency_cm-1": null, "zero_point_energy_meV_per_atom": null, "vibrational_entropy_J_per_K_mol_atoms": null, "isochoric_heat_capacity_J_per_K_mol_atoms": null}, "ground_state": {"method": "r²SCAN", "program": "our DFT code", "energy_above_hull_meV_per_atom": 127, "magnetic_order": "none"}, "notes_on_the_results": {"notes": ["There are imaginary modes at 8 of the 8 wavevectors that were calculated. The lowest calculated mode is 57i cm⁻¹ at Γ. It has 66% of its kinetic energy on Ge, 23% on O and 11% on Ba, and moves the atoms mostly along a. Ge moves furthest. So the crystal would distort at 0 K, unless zero-point motion prevents it. Heat can make such a structure stable, which harmonic phonons can't show.", "The sums over the modes don't count as values, since they need every mode to be real. With every imaginary mode, which is 4.2% of all, taken as a real one of the same size, the sums over the zone give a mean frequency of 201 cm⁻¹, a zero-point energy of 37.5 meV per atom, and at 298 K an entropy of 34.5 and a heat capacity of 22.4 J/(K·mol of atoms). The lowest gap in the spectrum runs from 413 to 575 cm⁻¹."]}, "run_times": {"this_property": ["Our DFT code, r²SCAN single point (16 atoms, 64 k-points): 27 s on 4 vCPUs (AMD EPYC).", "Our DFT code, r²SCAN single point, 118 runs: from 7 s (16 atoms, 64 k-points) to 31 s (32 atoms, 32 k-points) on 16 vCPUs (AMD EPYC), summing to 36 min.", "Our DFT code, r²SCAN DFPT permittivity and Born charges with their ground state (16 atoms, 48 k-points, further k-points of its own for the field's response): 34 s on 16 vCPUs (AMD EPYC).", "phonopy, phonon spectrum and thermal properties from given force constants (16 atoms): 5 s on 4 vCPUs (Intel Xeon).", "phonopy, phonon density of states from given force constants (16 atoms): 2 s on 4 vCPUs (Intel Xeon).", "phonopy, phonon dispersion from given force constants (16 atoms): 1 s on 4 vCPUs (Intel Xeon).", "Together these used 9.7 vCPU-hours."]}}